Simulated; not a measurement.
{"formula": "MgAu2F12", "space_group": "P-4m2", "property": "band gap", "method": {"name": "HSE06, without phonons or spin–orbit coupling, but for the values that name the coupling", "program": "dft", "known_error": "In our one test on a compound with trivalent Cu, Ag or Au, the mixed-valent AgO, HSE06's gap was a few tenths of an eV narrower than the measured one, though it often overstates other metals' gaps between d levels."}, "notes": ["If this gap lies between the filled and the empty d levels of Au, excitations within that shell can absorb light far below it.", "The change that spin–orbit coupling makes to the gap is from HSE06 made self-consistent with it."], "caution": "The crystal's structure or ground state is in some doubt; see the notes after the results.", "structure": {"cell": {"a": 5.925, "c": 6.419}, "sites": [["Mg", "1a", 0, 0, 0], ["Au", "2g", 0, 0.5, 0.2173], ["F", "2g", 0, 0.5, 0.5123], ["F", "2g", 0, 0.5, 0.9209], ["F", "8l", 0.2012, 0.2461, 0.205]], "relaxed_in": "r²SCAN+rVV10", "starting_structure": "a calculated one from the Materials Project"}, "values": {"band_gap_eV": 3.53, "gap_type": "direct", "valence_top_at": "M", "conduction_bottom_at": "M", "least_direct_gap_eV": 3.53, "band_gap_with_spin_orbit_eV": 3.47, "gap_type_with_spin_orbit": "indirect", "least_direct_gap_with_spin_orbit_eV": 3.54}, "ground_state": {"method": "r²SCAN+rVV10", "program": "dft", "energy_above_hull_meV_per_atom": 141, "band_gap_eV": 1.95, "band_gap_with_spin_orbit_eV": 1.89, "magnetic_order": "none"}, "notes_on_the_results": {"notes": ["In hindsight, the test on AgO probably shows no error of HSE06's.", "The remaining notes are on the crystal's structure and ground state.", "The crystal lies 141 meV per atom above another structure of this formula, one built by analogy with a form of CdAu₂F₁₂, in space group C2/c."]}, "run_times": {"this_property": ["HSE06 single point with band energies, 3 runs (15 atoms): from 16 s (3×3×3 k-mesh, bands at 1 k-point) to 21 s (54 k-points, bands at 4 k-points) on 16 vCPUs, summing to 57 s.", "HSE06+SOC single point with band energies (15 atoms, 3×3×3 k-mesh, bands at 1 k-point): 51 s on 16 vCPUs (Intel Xeon 6975P-C).", "Together these used 29 vCPU-minutes."]}}